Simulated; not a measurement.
{"fragment": "HI", "formula": "HI", "covered_by": "acac*, 3 in the cell, or 1.9 a nm²", "abbreviations": {"acac": "acetylacetonate, C5H7O2"}, "face": "Rh(111)", "about": "Part of a network of reactions for the thermal atomic layer deposition of Rh on itself. The slab was cut from the crystal at rev-vdW-DF2's lattice (a = 3.811 Å), and is 6.6 Å thick, with its lowest 50% of atoms held. In rev-vdW-DF2's tests of this slab with Cl, CO and an adatom, a finer k-mesh than the energies' moved an energy of adsorption by up to 0.01 eV (0.6%), a wider cell (where the site was the same) by 0.04 eV (2.1%), and more held layers by 0.06 eV (3.0%), where the percentages are of those energies' mean size. The clean slab has no moment in rev-vdW-DF2, but r²SCAN+rVV10 has a magnetic state that is 3 meV an atom lower, which isn't used.", "method": "Plane-wave PAW DFT in our DFT code. rev-vdW-DF2 made the structures and vibrations, from starts that learned potentials proposed, and r²SCAN+rVV10, optB88-vdW and RPBE are single points on those structures. optB88-vdW is close kin to rev-vdW-DF2, so their agreement shows little. RPBE has no dispersion, so it binds large fragments too weakly, to the slab and to each other. A star marks what is adsorbed. Energies are electronic, with no zero-point energy unless they say so. PET-MAD ran with D3 dispersion. The slab is Rh100, with its lowest 50 atoms held, in a cell of 1.57 nm² by 25 Å, with a dipole correction. Its k-mesh is 2×2 shifted for structures and 3×3 for energies, which are extrapolated from a Gaussian smearing of 0.2 eV. Each energy had a search for lower electronic states. rev-vdW-DF2's also tested for a magnet, and the other methods have spin only where it found one. In a bond or a structure the slab's atoms are marked (s) and the layer's (l), and z is from the slab's highest atom under the layer alone. Atoms count as bonded within 1.22 times the sum of their covalent radii plus 0.1 Å, and hollows of different stacking aren't told apart. Wavenumbers are with the slab held still, so by the reduced mass the stretch of a bond to one of its atoms is too low, by up to about half where that atom is much the lighter. The layer is held still too, so the stretch of a heavy atom's bond to one of its light atoms can be several times too low. The layer's copies are spectators, and whatever the equation names is added to them. Every structure has that same count, which stay whole on the slab but are arranged anew, and its energy is taken against the layer alone, as its own search arranged it, which needn't be the lowest way. What is added can squeeze the spectators into the rest of a small cell, which can cost more than on a wide face at this coverage. Only a metal atom that is added, bare or in a complex, may bond to spectators, and not if one of its ligands is their like. Any other bond to one counts as another species, and so as another step. Whether such a layer would form, or last at a process's temperature, isn't tested here.", "the_layer_alone_in_rev-vdW-DF2": {"copies_by_their_bonds": {"C to 1 Rh (×3); O to 1 Rh; O to 2 Rh": 3}}, "known_errors": ["Against 9 binding energies of H, O and small molecules on Ru, Rh and Ir, derived from measurements, the mean absolute error was 0.33 eV (29% of the mean size) in rev-vdW-DF2, 0.49 (43%) in r²SCAN+rVV10, 0.33 (29%) in optB88-vdW and 0.29 (25%) in RPBE. In rev-vdW-DF2, all of them were too strong. RPBE's error is mostly that of NH₃ and two alkanes, which it binds too weakly or not at all. In rev-vdW-DF2, 7 differences between them of over 0.2 eV (0.61 on average) were 25% off, and 100% had the right sign. So rev-vdW-DF2 missed our pass mark (0.2 eV and 25%, with differences under 50% off and 85% right in sign). Trends between faces are barely tested. No measured case had a halogen, a precursor or a large ligand, or was on Mo or a compound.", "That check is of clean faces. Among spectators only two values were checked, water's binding among O on Ru and CO's barrier to burning among O on Rh (with 0.44 of a layer, against the measured 0.5), and the mean absolute error was 0.18 eV (20% of the mean size) in rev-vdW-DF2, 0.33 (37%) in r²SCAN+rVV10, 0.18 (21%) in optB88-vdW and 0.27 (30%) in RPBE. These are too few for a pass.", "A lower arrangement may exist. A fragment that is no step's reactant has seldom had such a start.", "Of 161 random states and tops on covered faces, a search twice as long from another seed found one lower by over 0.1 eV for 29 (18%), by 1.12 eV at most, and only a higher one for 25. It found one for 1 of the 2 that had none.", "In 14 random cases with no spin in the narrower cells, VASP's r²SCAN+rVV10 gave the saddles' heights over their two ends within 0.008 eV of this program's on average (1.0% of their mean size), and 0.04 eV at worst."], "search": "The learned potential PET-MAD relaxed 73 starts, and then 48 changes to the lowest. Some were set aside, as it broke up (32 starts); it bonded to a spectator (30 starts). Another learned potential relaxed the lowest again. DFT relaxed 4 of the proposed structures.", "reaction": "HI(g) → HI*", "its_energy_eV": {"covered": {"rev-vdW-DF2": -0.68, "r²SCAN+rVV10": -0.79, "optB88-vdW": -0.69, "RPBE": 0.15, "range": "0.94 eV, 163% of their mean size (0.11 eV without RPBE)", "signs": "differ, but only by RPBE's"}, "clean": {"rev-vdW-DF2": -0.76, "r²SCAN+rVV10": -0.9, "optB88-vdW": -0.77, "RPBE": -0.15}}, "rise_from_the_clean_face_eV": {"rev-vdW-DF2": 0.08, "r²SCAN+rVV10": 0.11, "optB88-vdW": 0.07, "RPBE": 0.3, "range": "0.23 eV, 164% of their mean size (0.04 eV without RPBE)", "signs": "agree"}, "in_rev-vdW-DF2": {"bonded": "I to 1 Rh", "bonded_on_the_clean_face": "I to 1 Rh", "bonds_to_the_slab_Å": {"I1–Rh(s)": [2.63]}, "own_bonds_Å": {"I1–H2": 1.67}, "bader_charge_e": 0.14, "bader_charges_e": {"I1": 0.22, "H2": -0.08}, "work_function_eV": {"the_layer_alone": 4.37, "with_it": 4.21}, "wavenumbers_cm-1": "20 25 96 102 386 1914", "to_the_nearest_spectators_Å": ["I1–H(l) 3.42", "I1–H(l) 3.70", "I1–H(l) 3.86"], "structure_Å": "I1 0.00 0.00 2.52; H2 -1.16 -0.97 3.22; Rh(s) -0.29 -0.25 -0.08; H(l) 1.84 2.88 2.57; H(l) 3.64 -0.40 2.99; H(l) -2.10 3.21 2.96"}, "notes": ["Some of the clean face's values are from a cell of another width."], "doubts": ["Some of these results are doubtful; see the notes after them."], "notes_on_the_results": {"doubts": ["In rev-vdW-DF2 1 of 2 starts of HI* on the clean face didn't stay as they were. The lowest of those became H* + I*, 1.99 eV below the given state, which may be short-lived."]}, "run_times": ["a search for a fragment's layers with the learned potential PET-MAD (226 atoms): 5,466 s on 16 vCPUs (AMD EPYC).", "anneals by molecular dynamics, and relaxations with a learned potential, and not DFT (142 atoms): 129 s on one shared H100.", "relaxations with a learned potential, and not DFT, 2 runs (142 to 144 atoms): 2 s each on one shared H100.", "rev-vdW-DF2 relaxation of a slab in our DFT code, 9 runs (142 to 144 atoms): 173 to 684 s each on 16 vCPUs (AMD EPYC, Intel Xeon).", "a run of our DFT code that needed more memory, 2 runs (142 to 144 atoms): 248 to 953 s each on 16 vCPUs (AMD EPYC).", "rev-vdW-DF2 single point on a slab in our DFT code, with a search for lower electronic states, 2 runs (142 to 144 atoms): 484 to 582 s each on 32 vCPUs (AMD EPYC).", "a search for a fragment's poses with the learned potential PET-MAD (102 atoms): 265 s on 16 vCPUs (Intel Xeon).", "a search for a fragment's poses among spectators with the learned potential PET-MAD (144 atoms): 1,043 s on 16 vCPUs (AMD EPYC).", "rev-vdW-DF2 single point on a slab in our DFT code, with a search for lower electronic states, 2 runs (142 atoms): 87 to 978 s each on 16 vCPUs (AMD EPYC).", "r²SCAN+rVV10 single point on a slab in our DFT code, with a search for lower electronic states, 2 runs (142 to 144 atoms): 516 to 542 s each on 16 vCPUs (AMD EPYC).", "optB88-vdW single point on a slab in our DFT code, with a search for lower electronic states, 2 runs (142 to 144 atoms): 153 to 176 s each on 16 vCPUs (AMD EPYC).", "RPBE single point on a slab in our DFT code, with a search for lower electronic states, 2 runs (142 to 144 atoms): 139 to 143 s each on 16 vCPUs (AMD EPYC).", "rev-vdW-DF2 force constants of an adsorbate by finite differences in our DFT code (144 atoms): 508 s on 16 vCPUs (AMD EPYC)."]}